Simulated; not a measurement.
{"material": "amorphous Ga₁₂Te₈₈", "family": "selector and phase-change alloys", "design": {"base": "Te", "second": "Ga", "second_percent": 12, "third": null, "third_percent": 0, "fourth": null, "fourth_percent": 0}, "nominal_atomic_percent": {"Ga": 12.0, "Te": 88.0}, "method": "A learned potential (a NEP) made 4 melts of about 100 atoms at 1400 K. The DFT code then cooled them on r²SCAN+rVV10's own forces, from 1200 to 300 K at 14 K/ps under 0.3 GPa, at Γ, with large-core PAW datasets, a cutoff of 300 eV, a smearing of 0.15 eV, steps of 12 fs and a loose convergence of the electrons. It then relaxed the atoms and the volume at 0 K, with its usual datasets. The load was chosen to bring six trial glasses near their measured densities when a learned potential cooled them. So fast a quench leaves more disorder than a real glass has, and the composition may really crystallise or unmix. The DFT code calculated the cells in r²SCAN+rVV10 at Γ, without spin. A cell counts as relaxed if no force is over 0.15 eV/Å. A learned potential proposes how the ions follow a strain or a field, and directions in which it slides are pinned. That can leave one cell's modulus a fifth too high. The moduli are Voigt's averages, an upper bound. Neighbours are counted within 0.4 Å of the sum of their covalent radii but not across four-membered rings, and their means are over the atoms. The mean bond length averages each kind of bond's median. The formation energy is from the elements' crystals, in the same build and at the same cutoff but on their own k-meshes, with no correction. The electrons' responses are plain r²SCAN's. ε∞ and the Born charges are by perturbation theory, on a shifted 2×2×2 mesh. The spectrum is the DFT code's, of independent electrons on a 2×2×2 mesh, with the empty bands raised by HSE06's shift. Tauc's line is fitted where α is 100,000 to 400,000 per cm. The index is at 1550 nm, from that spectrum alone. The index leaves out the defects' absorption, below the Tauc gap or under 0.25 eV in r²SCAN. A nearly gapless cell's index can be a fifth from the others'. In plain r²SCAN the mean gap of the cells is 0.54 eV at Γ, but 0.39 eV on the spectrum's mesh, so a gap at Γ can overstate a cell's band gap.", "check_against_measurements": "None of these values has been checked against measurements.", "density_g_per_cm3": {"mean": 5.506, "standard_error": 0.042, "cells": 4}, "youngs_modulus_gpa": null, "refractive_index": {"mean": 4.575, "standard_error": 0.194, "cells": 4}, "static_dielectric_constant": {"mean": 30.435, "standard_error": 0.855, "cells": 4}, "tauc_gap_ev": {"mean": 0.636, "standard_error": 0.051, "cells": 4}, "mean_coordination": {"mean": 2.58, "standard_error": 0.008, "cells": 4}, "mean_bond_length_angstrom": {"mean": 2.772, "standard_error": 0.003, "cells": 4}, "formation_energy_ev_per_atom": {"mean": -0.004, "standard_error": 0.002, "cells": 4}, "reuss_lower_bound_on_youngs_modulus_gpa": null, "neighbours": {"Ga": {"Te": {"number": 4.0, "median_distance_angstrom": 2.646}}, "Te": {"Ga": {"number": 0.545, "median_distance_angstrom": 2.646}, "Te": {"number": 1.841, "median_distance_angstrom": 2.846}}}, "spectrum": {"note": "Near and below the gap it includes the defect states that so fast a quench leaves. There one cell's transition can dominate, and so coarse a mesh can exaggerate it. Points that those lowest transitions dominate are left out.", "photon_energy_ev": [0.1, 1.1, 1.6, 2.1, 2.6, 3.1, 3.6], "epsilon_2": [0.0, 7.397, 14.615, 17.349, 16.915, 14.824, 11.729]}, "each_cells_hse06_gap_between_levels_at_gamma_ev": [0.83, 0.808, 0.729, 0.93], "hse06_shift_of_the_spectrum_ev": 0.323, "each_cells_refractive_index": [4.695, 5.078, 4.347, 4.199], "notes_on_the_results": {"why_null": "Values of youngs_modulus_gpa and reuss_lower_bound_on_youngs_modulus_gpa that aren't known to be sound are left out.", "remarks": ["HSE06's highest filled and lowest empty levels at Γ may be a defect's.", "HSE06's shift is how much further apart it puts the six levels on each side of the gap, on average, than r²SCAN does.", "Tauc's line is fitted to the cells' mean r²SCAN spectrum of independent electrons, raised by HSE06's shift, where α is 100,000 to 400,000 cm⁻¹.", "The cells that have a spectrum have a mean density of 5.506 g/cm³.", "These cells' mean spectrum absorbs at the index's wavelength (α is about 40,000 cm⁻¹), so that figure is the real part."]}, "run_times": ["melt and quench on a learned NEP in LAMMPS, and an anneal on PET-MAD-S 1.6, of which only 4 hot melts are used here, 6 runs (100 atoms): 966 to 1,057 s each on 4 vCPUs (AMD EPYC).", "r²SCAN+rVV10 dynamics in the DFT code, for one of a quench's four stages, 16 runs (100 atoms): 153 to 237 s each on one H100.", "r²SCAN+rVV10 relaxation, 4 runs (100 atoms): 172 to 273 s each on 8 vCPUs (AMD EPYC).", "r²SCAN optical spectrum and HSE06 levels in the DFT code, 4 runs (100 atoms): 355 to 518 s each on 16 vCPUs (Intel Xeon).", "r²SCAN+rVV10 elastic constants in the DFT code, with the ions' moves proposed by the learned potential PET-MAD-S 1.6, 4 runs (100 atoms): 226 to 382 s each on 16 vCPUs (AMD EPYC, Intel Xeon).", "r²SCAN response to a field in the DFT code, 4 runs (100 atoms): 23 to 36 s each on one H100.", "r²SCAN+rVV10 force constants in the DFT code, along moves proposed by the learned potential PET-MAD-S 1.6, 4 runs (100 atoms): 139 to 297 s each on 16 vCPUs (AMD EPYC, Intel Xeon)."]}